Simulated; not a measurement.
{"series": "Core levels after adsorption of HfCp(NMe2)3 on amorphous SiO₂", "what_changes": "how the surface is ended", "about": "These values are gathered from the members' own records, and the series may have further members that aren't given here. A pair of members is compared in the methods that have both. The methods disagree on it if two put it in opposite orders, each by more than any stated margin, and it's otherwise too close to tell if one is within that margin. Signs are counted likewise. A percentage is null where the mean size is within the margin. Agreement between methods doesn't show that they're right.", "quantities": [{"quantity": "Hf 4f7/2 binding energy from the clean face's vacuum level, in eV", "methods_and_checks": ["Plane-wave PAW DFT in VASP 6.6.1, as the difference of total energies with and without a core hole, corrected on a surface for the hole's periodic images. Each functional takes the same structure, which r²SCAN+rVV10 in our DFT code relaxed, mostly from a learned potential's proposal. Each element's binding energies are tied to one measured line, so the functionals' agreement on their size shows little, and it's their changes between members that test them. The runs have a frozen core, and on our test molecules r²SCAN's 2p shifts of Al, Si, P and S were on average 6 to 7% larger than all-electron PySCF's, by up to 0.6 eV, and some metals' were off by as large a share or more. A small shift whose initial- and final-state parts nearly cancel can be off by a larger one. A member with unlike atoms of an element gives the sort that its note names. Unless the quantity names an element, that atom can be of another element from one member to the next, as the one that binds comes first. Outside metals each face has its own zero, its vacuum level, so a change of binding energy between faces includes that of their potentials, and spectra wouldn't show it as it stands. Members can differ in their site and coverage, and their own records have the known errors."], "members": [{"member": "amorphous SiO₂ with 4.1 Si–CH₃ per nm²", "note": "4f7/2 of Hf in HfCp(NMe2)3 (which has no bond to the surface), bonded to 3 N and 5 C; its sort is unchecked against measurements", "r²SCAN": 19.81, "HSE06": 19.77, "PBEsol": 19.5}, {"member": "amorphous SiO₂ with 4.1 F per nm²", "note": "4f7/2 of Hf in HfCp(NMe2)3, bonded to 3 N and 5 C, and to O of the surface; its sort is unchecked against measurements", "r²SCAN": 21.64, "HSE06": 21.61, "PBEsol": 21.32}, {"member": "amorphous SiO₂ with 4.1 OH per nm²", "note": "4f7/2 of Hf in HfCp(NMe2)3 (which has no bond to the surface), bonded to 3 N and 5 C; its sort is unchecked against measurements", "r²SCAN": 21.34, "HSE06": 21.29, "PBEsol": 21.03}, {"member": "dried amorphous SiO₂, with strained, exposed Si and 1.4 free OH per nm²", "note": "4f7/2 of Hf in HfCp(NMe2)3, bonded to 3 N and 5 C, and to O of the surface; its own record has a doubt; its sort is unchecked against measurements", "r²SCAN": 22.41, "HSE06": 22.4, "PBEsol": 22.07}], "agreement": {"margin": 0.1, "all methods": {"on_each_member's_sign": {"agree": 4, "disagree": 0}, "on_each_pair's_order": {"agree": 6, "disagree": 0}}, "HSE06 against r²SCAN": {"on_each_member's_sign": {"agree": 4, "disagree": 0}, "on_each_pair's_order": {"agree": 6, "disagree": 0}, "mean_difference": -0.0325, "mean_absolute_difference_as_percent_of_the_mean_size": 0.2, "mean_absolute_difference_in_changes_between_members_as_percent_of_their_mean_size": 1.6}, "PBEsol against r²SCAN": {"on_each_member's_sign": {"agree": 4, "disagree": 0}, "on_each_pair's_order": {"agree": 6, "disagree": 0}, "mean_difference": -0.32, "mean_absolute_difference_as_percent_of_the_mean_size": 1.5, "mean_absolute_difference_in_changes_between_members_as_percent_of_their_mean_size": 1.2}}}, {"quantity": "shift from free HfCp(NMe2)3's Hf bonded to 3 N and 5 C, in eV", "methods_and_checks": ["Plane-wave PAW DFT in VASP 6.6.1, as the difference of total energies with and without a core hole, corrected on a surface for the hole's periodic images. Each functional takes the same structure, which r²SCAN+rVV10 in our DFT code relaxed, mostly from a learned potential's proposal. Each element's binding energies are tied to one measured line, so the functionals' agreement on their size shows little, and it's their changes between members that test them. The runs have a frozen core, and on our test molecules r²SCAN's 2p shifts of Al, Si, P and S were on average 6 to 7% larger than all-electron PySCF's, by up to 0.6 eV, and some metals' were off by as large a share or more. A small shift whose initial- and final-state parts nearly cancel can be off by a larger one. A member with unlike atoms of an element gives the sort that its note names. Unless the quantity names an element, that atom can be of another element from one member to the next, as the one that binds comes first. Outside metals each face has its own zero, its vacuum level, so a change of binding energy between faces includes that of their potentials, and spectra wouldn't show it as it stands. Members can differ in their site and coverage, and their own records have the known errors."], "members": [{"member": "amorphous SiO₂ with 4.1 Si–CH₃ per nm²", "note": "4f7/2 of Hf in HfCp(NMe2)3 (which has no bond to the surface), bonded to 3 N and 5 C; counted from free HfCp(NMe2)3's Hf bonded to 3 N and 5 C; its sort is unchecked against measurements", "r²SCAN": -0.63, "HSE06": -0.62, "PBEsol": -0.67}, {"member": "amorphous SiO₂ with 4.1 F per nm²", "note": "4f7/2 of Hf in HfCp(NMe2)3, bonded to 3 N and 5 C, and to O of the surface; counted from free HfCp(NMe2)3's Hf bonded to 3 N and 5 C; its sort is unchecked against measurements", "r²SCAN": 1.2, "HSE06": 1.22, "PBEsol": 1.15}, {"member": "amorphous SiO₂ with 4.1 OH per nm²", "note": "4f7/2 of Hf in HfCp(NMe2)3 (which has no bond to the surface), bonded to 3 N and 5 C; counted from free HfCp(NMe2)3's Hf bonded to 3 N and 5 C; its sort is unchecked against measurements", "r²SCAN": 0.89, "HSE06": 0.9, "PBEsol": 0.86}, {"member": "dried amorphous SiO₂, with strained, exposed Si and 1.4 free OH per nm²", "note": "4f7/2 of Hf in HfCp(NMe2)3, bonded to 3 N and 5 C, and to O of the surface; counted from free HfCp(NMe2)3's Hf bonded to 3 N and 5 C; its own record has a doubt; its sort is unchecked against measurements", "r²SCAN": 1.97, "HSE06": 2.02, "PBEsol": 1.9}], "agreement": {"margin": 0.1, "all methods": {"on_each_member's_sign": {"agree": 4, "disagree": 0}, "on_each_pair's_order": {"agree": 6, "disagree": 0}}, "HSE06 against r²SCAN": {"on_each_member's_sign": {"agree": 4, "disagree": 0}, "on_each_pair's_order": {"agree": 6, "disagree": 0}, "mean_difference": 0.0225, "mean_absolute_difference_as_percent_of_the_mean_size": 1.9, "mean_absolute_difference_in_changes_between_members_as_percent_of_their_mean_size": 1.6}, "PBEsol against r²SCAN": {"on_each_member's_sign": {"agree": 4, "disagree": 0}, "on_each_pair's_order": {"agree": 6, "disagree": 0}, "mean_difference": -0.0475, "mean_absolute_difference_as_percent_of_the_mean_size": 4.1, "mean_absolute_difference_in_changes_between_members_as_percent_of_their_mean_size": 1.6}}}, {"quantity": "N 1s binding energy from the clean face's vacuum level, in eV", "methods_and_checks": ["Plane-wave PAW DFT in VASP 6.6.1, as the difference of total energies with and without a core hole, corrected on a surface for the hole's periodic images. Each functional takes the same structure, which r²SCAN+rVV10 in our DFT code relaxed, mostly from a learned potential's proposal. Each element's binding energies are tied to one measured line, so the functionals' agreement on their size shows little, and it's their changes between members that test them. The runs have a frozen core, and on our test molecules r²SCAN's 2p shifts of Al, Si, P and S were on average 6 to 7% larger than all-electron PySCF's, by up to 0.6 eV, and some metals' were off by as large a share or more. A small shift whose initial- and final-state parts nearly cancel can be off by a larger one. A member with unlike atoms of an element gives the sort that its note names. Unless the quantity names an element, that atom can be of another element from one member to the next, as the one that binds comes first. Outside metals each face has its own zero, its vacuum level, so a change of binding energy between faces includes that of their potentials, and spectra wouldn't show it as it stands. Members can differ in their site and coverage, and their own records have the known errors."], "members": [{"member": "amorphous SiO₂ with 4.1 Si–CH₃ per nm²", "note": "1s of N in HfCp(NMe2)3 (which has no bond to the surface), bonded to 2 C and Hf; its sort is unchecked against measurements", "r²SCAN": 402.11, "HSE06": 402.14, "PBEsol": 402.26}, {"member": "amorphous SiO₂ with 4.1 F per nm²", "note": "1s of N in HfCp(NMe2)3, bonded to 2 C and Hf, and to Si of the surface; its sort is unchecked against measurements", "r²SCAN": 404.97, "HSE06": 405.08, "PBEsol": 405.09}, {"member": "amorphous SiO₂ with 4.1 OH per nm²", "note": "1s of N in HfCp(NMe2)3 (which has no bond to the surface), bonded to 2 C and Hf; its sort is unchecked against measurements", "r²SCAN": 403.45, "HSE06": 403.49, "PBEsol": 403.6}, {"member": "dried amorphous SiO₂, with strained, exposed Si and 1.4 free OH per nm²", "note": "1s of N in HfCp(NMe2)3, bonded to 2 C and Hf, and to Si of the surface; its own record has a doubt; its sort is unchecked against measurements", "r²SCAN": 404.88, "HSE06": 404.98, "PBEsol": 405.04}], "agreement": {"margin": 0.1, "all methods": {"on_each_member's_sign": {"agree": 4, "disagree": 0}, "on_each_pair's_order": {"agree": 5, "disagree": 0, "too_close_to_tell": 1}}, "HSE06 against r²SCAN": {"on_each_member's_sign": {"agree": 4, "disagree": 0}, "on_each_pair's_order": {"agree": 5, "disagree": 0, "too_close_to_tell": 1}, "mean_difference": 0.07, "mean_absolute_difference_as_percent_of_the_mean_size": 0.0, "mean_absolute_difference_in_changes_between_members_as_percent_of_their_mean_size": 3.0}, "PBEsol against r²SCAN": {"on_each_member's_sign": {"agree": 4, "disagree": 0}, "on_each_pair's_order": {"agree": 5, "disagree": 0, "too_close_to_tell": 1}, "mean_difference": 0.145, "mean_absolute_difference_as_percent_of_the_mean_size": 0.0, "mean_absolute_difference_in_changes_between_members_as_percent_of_their_mean_size": 1.2}}}, {"quantity": "shift from free HfCp(NMe2)3's N bonded to 2 C and Hf, in eV", "methods_and_checks": ["Plane-wave PAW DFT in VASP 6.6.1, as the difference of total energies with and without a core hole, corrected on a surface for the hole's periodic images. Each functional takes the same structure, which r²SCAN+rVV10 in our DFT code relaxed, mostly from a learned potential's proposal. Each element's binding energies are tied to one measured line, so the functionals' agreement on their size shows little, and it's their changes between members that test them. The runs have a frozen core, and on our test molecules r²SCAN's 2p shifts of Al, Si, P and S were on average 6 to 7% larger than all-electron PySCF's, by up to 0.6 eV, and some metals' were off by as large a share or more. A small shift whose initial- and final-state parts nearly cancel can be off by a larger one. A member with unlike atoms of an element gives the sort that its note names. Unless the quantity names an element, that atom can be of another element from one member to the next, as the one that binds comes first. Outside metals each face has its own zero, its vacuum level, so a change of binding energy between faces includes that of their potentials, and spectra wouldn't show it as it stands. Members can differ in their site and coverage, and their own records have the known errors."], "members": [{"member": "amorphous SiO₂ with 4.1 Si–CH₃ per nm²", "note": "1s of N in HfCp(NMe2)3 (which has no bond to the surface), bonded to 2 C and Hf; counted from free HfCp(NMe2)3's N bonded to 2 C and Hf (the mean of 3 such atoms, at 402.88 eV in r²SCAN, which lie from 402.71 to 402.98); its sort is unchecked against measurements", "r²SCAN": -0.77, "HSE06": -0.74, "PBEsol": -0.82}, {"member": "amorphous SiO₂ with 4.1 F per nm²", "note": "1s of N in HfCp(NMe2)3, bonded to 2 C and Hf, and to Si of the surface; counted from free HfCp(NMe2)3's N bonded to 2 C and Hf (the mean of 3 such atoms, at 402.88 eV in r²SCAN, which lie from 402.71 to 402.98); its sort is unchecked against measurements", "r²SCAN": 2.09, "HSE06": 2.21, "PBEsol": 2.01}, {"member": "amorphous SiO₂ with 4.1 OH per nm²", "note": "1s of N in HfCp(NMe2)3 (which has no bond to the surface), bonded to 2 C and Hf; counted from free HfCp(NMe2)3's N bonded to 2 C and Hf (the mean of 3 such atoms, at 402.88 eV in r²SCAN, which lie from 402.71 to 402.98); its sort is unchecked against measurements", "r²SCAN": 0.58, "HSE06": 0.62, "PBEsol": 0.52}, {"member": "dried amorphous SiO₂, with strained, exposed Si and 1.4 free OH per nm²", "note": "1s of N in HfCp(NMe2)3, bonded to 2 C and Hf, and to Si of the surface; counted from free HfCp(NMe2)3's N bonded to 2 C and Hf (the mean of 3 such atoms, at 402.88 eV in r²SCAN, which lie from 402.71 to 402.98); its own record has a doubt; its sort is unchecked against measurements", "r²SCAN": 2.01, "HSE06": 2.11, "PBEsol": 1.96}], "agreement": {"margin": 0.1, "all methods": {"on_each_member's_sign": {"agree": 4, "disagree": 0}, "on_each_pair's_order": {"agree": 5, "disagree": 0, "too_close_to_tell": 1}}, "HSE06 against r²SCAN": {"on_each_member's_sign": {"agree": 4, "disagree": 0}, "on_each_pair's_order": {"agree": 5, "disagree": 0, "too_close_to_tell": 1}, "mean_difference": 0.0725, "mean_absolute_difference_as_percent_of_the_mean_size": 5.3, "mean_absolute_difference_in_changes_between_members_as_percent_of_their_mean_size": 3.3}, "PBEsol against r²SCAN": {"on_each_member's_sign": {"agree": 4, "disagree": 0}, "on_each_pair's_order": {"agree": 5, "disagree": 0, "too_close_to_tell": 1}, "mean_difference": -0.06, "mean_absolute_difference_as_percent_of_the_mean_size": 4.4, "mean_absolute_difference_in_changes_between_members_as_percent_of_their_mean_size": 1.0}}}, {"quantity": "C 1s binding energy from the clean face's vacuum level, in eV", "methods_and_checks": ["Plane-wave PAW DFT in VASP 6.6.1, as the difference of total energies with and without a core hole, corrected on a surface for the hole's periodic images. Each functional takes the same structure, which r²SCAN+rVV10 in our DFT code relaxed, mostly from a learned potential's proposal. Each element's binding energies are tied to one measured line, so the functionals' agreement on their size shows little, and it's their changes between members that test them. The runs have a frozen core, and on our test molecules r²SCAN's 2p shifts of Al, Si, P and S were on average 6 to 7% larger than all-electron PySCF's, by up to 0.6 eV, and some metals' were off by as large a share or more. A small shift whose initial- and final-state parts nearly cancel can be off by a larger one. A member with unlike atoms of an element gives the sort that its note names. Unless the quantity names an element, that atom can be of another element from one member to the next, as the one that binds comes first. Outside metals each face has its own zero, its vacuum level, so a change of binding energy between faces includes that of their potentials, and spectra wouldn't show it as it stands. Members can differ in their site and coverage, and their own records have the known errors."], "members": [{"member": "amorphous SiO₂ with 4.1 Si–CH₃ per nm²", "note": "1s of C in HfCp(NMe2)3 (which has no bond to the surface), bonded to 3 H and N; its sort is unchecked against measurements", "r²SCAN": 289.89, "HSE06": 289.91, "PBEsol": 289.83}, {"member": "amorphous SiO₂ with 4.1 F per nm²", "note": "1s of C in HfCp(NMe2)3, bonded to H, 2 C and Hf; its sort is unchecked against measurements", "r²SCAN": 290.43, "HSE06": 290.54, "PBEsol": 290.46}, {"member": "amorphous SiO₂ with 4.1 OH per nm²", "note": "1s of C in HfCp(NMe2)3 (which has no bond to the surface), bonded to 3 H and N; its sort is unchecked against measurements", "r²SCAN": 290.91, "HSE06": 290.92, "PBEsol": 290.85}, {"member": "dried amorphous SiO₂, with strained, exposed Si and 1.4 free OH per nm²", "note": "1s of C in HfCp(NMe2)3, bonded to 3 H and N; its own record has a doubt; its sort is unchecked against measurements", "r²SCAN": 291.59, "HSE06": 291.65, "PBEsol": 291.52}]}, {"quantity": "shift from free HfCp(NMe2)3's C bonded to 3 H and N, in eV", "methods_and_checks": ["Plane-wave PAW DFT in VASP 6.6.1, as the difference of total energies with and without a core hole, corrected on a surface for the hole's periodic images. Each functional takes the same structure, which r²SCAN+rVV10 in our DFT code relaxed, mostly from a learned potential's proposal. Each element's binding energies are tied to one measured line, so the functionals' agreement on their size shows little, and it's their changes between members that test them. The runs have a frozen core, and on our test molecules r²SCAN's 2p shifts of Al, Si, P and S were on average 6 to 7% larger than all-electron PySCF's, by up to 0.6 eV, and some metals' were off by as large a share or more. A small shift whose initial- and final-state parts nearly cancel can be off by a larger one. A member with unlike atoms of an element gives the sort that its note names. Unless the quantity names an element, that atom can be of another element from one member to the next, as the one that binds comes first. Outside metals each face has its own zero, its vacuum level, so a change of binding energy between faces includes that of their potentials, and spectra wouldn't show it as it stands. Members can differ in their site and coverage, and their own records have the known errors."], "members": [{"member": "amorphous SiO₂ with 4.1 Si–CH₃ per nm²", "note": "1s of C in HfCp(NMe2)3 (which has no bond to the surface), bonded to 3 H and N; counted from free HfCp(NMe2)3's C bonded to 3 H and N; its sort is unchecked against measurements", "r²SCAN": -0.86, "HSE06": -0.85, "PBEsol": -0.9}, {"member": "amorphous SiO₂ with 4.1 F per nm²", "note": "1s of C in HfCp(NMe2)3, bonded to 3 H and N; counted from free HfCp(NMe2)3's C bonded to 3 H and N; its sort is unchecked against measurements", "r²SCAN": 0.58, "HSE06": 0.57, "PBEsol": 0.56}, {"member": "amorphous SiO₂ with 4.1 OH per nm²", "note": "1s of C in HfCp(NMe2)3 (which has no bond to the surface), bonded to 3 H and N; counted from free HfCp(NMe2)3's C bonded to 3 H and N; its sort is unchecked against measurements", "r²SCAN": 0.16, "HSE06": 0.16, "PBEsol": 0.12}, {"member": "dried amorphous SiO₂, with strained, exposed Si and 1.4 free OH per nm²", "note": "1s of C in HfCp(NMe2)3, bonded to 3 H and N; counted from free HfCp(NMe2)3's C bonded to 3 H and N; its own record has a doubt; its sort is unchecked against measurements", "r²SCAN": 0.83, "HSE06": 0.89, "PBEsol": 0.79}], "agreement": {"margin": 0.1, "all methods": {"on_each_member's_sign": {"agree": 4, "disagree": 0}, "on_each_pair's_order": {"agree": 6, "disagree": 0}}, "HSE06 against r²SCAN": {"on_each_member's_sign": {"agree": 4, "disagree": 0}, "on_each_pair's_order": {"agree": 6, "disagree": 0}, "mean_difference": 0.015, "mean_absolute_difference_as_percent_of_the_mean_size": 3.3, "mean_absolute_difference_in_changes_between_members_as_percent_of_their_mean_size": 4.0}, "PBEsol against r²SCAN": {"on_each_member's_sign": {"agree": 4, "disagree": 0}, "on_each_pair's_order": {"agree": 6, "disagree": 0}, "mean_difference": -0.035, "mean_absolute_difference_as_percent_of_the_mean_size": 5.8, "mean_absolute_difference_in_changes_between_members_as_percent_of_their_mean_size": 1.1}}}, {"quantity": "shift from free HfCp(NMe2)3's C bonded to H, 2 C and Hf, in eV", "methods_and_checks": ["Plane-wave PAW DFT in VASP 6.6.1, as the difference of total energies with and without a core hole, corrected on a surface for the hole's periodic images. Each functional takes the same structure, which r²SCAN+rVV10 in our DFT code relaxed, mostly from a learned potential's proposal. Each element's binding energies are tied to one measured line, so the functionals' agreement on their size shows little, and it's their changes between members that test them. The runs have a frozen core, and on our test molecules r²SCAN's 2p shifts of Al, Si, P and S were on average 6 to 7% larger than all-electron PySCF's, by up to 0.6 eV, and some metals' were off by as large a share or more. A small shift whose initial- and final-state parts nearly cancel can be off by a larger one. A member with unlike atoms of an element gives the sort that its note names. Unless the quantity names an element, that atom can be of another element from one member to the next, as the one that binds comes first. Outside metals each face has its own zero, its vacuum level, so a change of binding energy between faces includes that of their potentials, and spectra wouldn't show it as it stands. Members can differ in their site and coverage, and their own records have the known errors."], "members": [{"member": "amorphous SiO₂ with 4.1 Si–CH₃ per nm²", "note": "1s of C in HfCp(NMe2)3 (which has no bond to the surface), bonded to H, 2 C and Hf; counted from free HfCp(NMe2)3's C bonded to H, 2 C and Hf; its sort is unchecked against measurements", "r²SCAN": -0.77, "HSE06": -0.75, "PBEsol": -0.8}, {"member": "amorphous SiO₂ with 4.1 F per nm²", "note": "1s of C in HfCp(NMe2)3, bonded to H, 2 C and Hf; counted from free HfCp(NMe2)3's C bonded to H, 2 C and Hf; its sort is unchecked against measurements", "r²SCAN": 0.5, "HSE06": 0.51, "PBEsol": 0.48}, {"member": "amorphous SiO₂ with 4.1 OH per nm²", "note": "1s of C in HfCp(NMe2)3 (which has no bond to the surface), bonded to H, 2 C and Hf; counted from free HfCp(NMe2)3's C bonded to H, 2 C and Hf; its sort is unchecked against measurements", "r²SCAN": 0.65, "HSE06": 0.66, "PBEsol": 0.61}, {"member": "dried amorphous SiO₂, with strained, exposed Si and 1.4 free OH per nm²", "note": "1s of C in HfCp(NMe2)3, bonded to H, 2 C and Hf; counted from free HfCp(NMe2)3's C bonded to H, 2 C and Hf; its own record has a doubt; its sort is unchecked against measurements", "r²SCAN": 1.05, "HSE06": 1.07, "PBEsol": 1.02}], "agreement": {"margin": 0.1, "all methods": {"on_each_member's_sign": {"agree": 4, "disagree": 0}, "on_each_pair's_order": {"agree": 6, "disagree": 0}}, "HSE06 against r²SCAN": {"on_each_member's_sign": {"agree": 4, "disagree": 0}, "on_each_pair's_order": {"agree": 6, "disagree": 0}, "mean_difference": 0.015, "mean_absolute_difference_as_percent_of_the_mean_size": 2.0, "mean_absolute_difference_in_changes_between_members_as_percent_of_their_mean_size": 0.7}, "PBEsol against r²SCAN": {"on_each_member's_sign": {"agree": 4, "disagree": 0}, "on_each_pair's_order": {"agree": 6, "disagree": 0}, "mean_difference": -0.03, "mean_absolute_difference_as_percent_of_the_mean_size": 4.0, "mean_absolute_difference_in_changes_between_members_as_percent_of_their_mean_size": 1.1}}}, {"quantity": "shift from the substrate's own line, of a surface atom that the species has changed, in eV", "methods_and_checks": ["Plane-wave PAW DFT in VASP 6.6.1, as the difference of total energies with and without a core hole, corrected on a surface for the hole's periodic images. Each functional takes the same structure, which r²SCAN+rVV10 in our DFT code relaxed, mostly from a learned potential's proposal. Each element's binding energies are tied to one measured line, so the functionals' agreement on their size shows little, and it's their changes between members that test them. The runs have a frozen core, and on our test molecules r²SCAN's 2p shifts of Al, Si, P and S were on average 6 to 7% larger than all-electron PySCF's, by up to 0.6 eV, and some metals' were off by as large a share or more. A small shift whose initial- and final-state parts nearly cancel can be off by a larger one. A member with unlike atoms of an element gives the sort that its note names. Unless the quantity names an element, that atom can be of another element from one member to the next, as the one that binds comes first. Outside metals each face has its own zero, its vacuum level, so a change of binding energy between faces includes that of their potentials, and spectra wouldn't show it as it stands. Members can differ in their site and coverage, and their own records have the known errors."], "members": [{"member": "amorphous SiO₂ with 4.1 F per nm²", "note": "2p3/2 of surface Si bonded to 4 O, and to N of the species; its sort is unchecked against measurements", "r²SCAN": -0.51, "HSE06": -0.5, "PBEsol": -0.52}, {"member": "dried amorphous SiO₂, with strained, exposed Si and 1.4 free OH per nm²", "note": "2p3/2 of surface Si bonded to 4 O, and to N of the species; the mean of 1 at -0.41 and 1 at 0.20 in r²SCAN; its own record has a doubt; its sort is unchecked against measurements", "r²SCAN": -0.11, "HSE06": -0.07, "PBEsol": -0.1}], "agreement": {"margin": 0.1, "all methods": {"on_each_member's_sign": {"agree": 1, "disagree": 0, "too_close_to_tell": 1}, "on_each_pair's_order": {"agree": 1, "disagree": 0}}, "HSE06 against r²SCAN": {"on_each_member's_sign": {"agree": 1, "disagree": 0, "too_close_to_tell": 1}, "on_each_pair's_order": {"agree": 1, "disagree": 0}, "mean_difference": 0.025, "mean_absolute_difference_as_percent_of_the_mean_size": 8.1, "mean_absolute_difference_in_changes_between_members_as_percent_of_their_mean_size": 7.5}, "PBEsol against r²SCAN": {"on_each_member's_sign": {"agree": 1, "disagree": 0, "too_close_to_tell": 1}, "on_each_pair's_order": {"agree": 1, "disagree": 0}, "mean_difference": 0.0, "mean_absolute_difference_as_percent_of_the_mean_size": 3.2, "mean_absolute_difference_in_changes_between_members_as_percent_of_their_mean_size": 5.0}}}]}